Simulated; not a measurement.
{"material": "amorphous W₃₅Ni₂₅P₂₅B₁₅", "nominal_atomic_percent": {"B": 15.0, "Ni": 25.0, "P": 25.0, "W": 35.0}, "how_its_cells_were_made": "The learned potential PET-MAD-S 1.6 cooled 6 melts of about 100 atoms (starting temperature 4100 to 4400 K) at 110 to 120 K/ps, with its pressure corrected to DFT's, to 45% of their starting temperature, and then to 300 K in a few ps. VASP, in r²SCAN at one k-point, without spin, then relaxed each glass's atoms and volume at 0 K. So fast a quench leaves more disorder than a real glass has, and the composition may really crystallise or unmix.", "cell": "Number 6 of 6. One cell's values scatter about the glass's.", "atoms_in_the_cell": {"B": 15, "Ni": 25, "P": 25, "W": 35}, "structure": {"method": "A learned potential's quench, relaxed in r²SCAN by VASP.", "cubic_cell_side_angstrom": 10.83, "positions_angstrom": {"B": [[1.96, 5.11, 4.73], [6.43, 0.24, 3.7], [10.08, 1.3, 2.4], [10.59, 0.12, 3.46], [4.12, 10.33, 2.04], [2.02, 2.19, 2.0], [3.12, 2.26, 3.44], [9.66, 10.76, 4.93], [7.79, 4.79, 7.56], [0.6, 10.13, 0.34], [2.69, 7.98, 10.46], [8.87, 3.23, 7.3], [3.28, 1.35, 9.95], [7.81, 1.75, 7.53], [2.78, 9.18, 2.72]], "Ni": [[5.43, 8.54, 6.52], [0.68, 1.11, 1.05], [7.61, 8.41, 2.18], [2.88, 6.04, 0.33], [8.96, 3.76, 3.95], [6.41, 8.68, 10.6], [2.52, 3.14, 5.15], [9.44, 2.19, 8.99], [8.49, 6.92, 4.1], [0.83, 6.68, 9.95], [8.46, 8.55, 9.32], [5.12, 0.3, 9.99], [8.88, 4.34, 10.81], [2.84, 4.9, 6.75], [0.83, 0.22, 5.13], [8.47, 0.34, 3.28], [9.04, 9.12, 5.83], [1.11, 9.1, 9.52], [0.87, 2.0, 3.57], [4.73, 2.94, 10.0], [10.01, 9.96, 1.74], [5.47, 5.52, 5.82], [5.1, 4.46, 8.09], [2.69, 0.27, 3.3], [9.14, 4.91, 6.01]], "P": [[10.76, 3.32, 10.16], [6.57, 6.82, 0.94], [4.71, 10.62, 6.47], [7.27, 5.12, 4.53], [10.06, 9.97, 8.6], [8.64, 1.81, 4.88], [10.22, 7.31, 5.41], [4.15, 7.19, 5.22], [7.11, 8.42, 4.86], [6.35, 1.85, 0.14], [4.47, 3.4, 6.17], [1.56, 0.95, 6.94], [5.56, 6.64, 7.93], [8.3, 9.82, 0.39], [8.37, 3.71, 1.91], [1.14, 5.73, 7.83], [1.84, 8.72, 7.48], [3.36, 4.69, 9.42], [7.32, 9.25, 7.58], [4.36, 5.46, 1.77], [9.74, 7.76, 2.32], [0.25, 3.81, 4.73], [0.91, 5.62, 1.19], [4.42, 8.94, 9.77], [9.52, 6.82, 10.15]], "W": [[6.25, 4.3, 0.89], [3.18, 10.56, 8.33], [7.23, 3.33, 9.12], [2.78, 10.3, 0.32], [3.28, 7.08, 8.55], [2.78, 6.9, 3.25], [0.4, 3.18, 7.13], [4.11, 1.74, 1.48], [7.67, 0.27, 9.18], [7.31, 6.02, 9.52], [7.1, 0.13, 5.88], [0.2, 5.99, 3.51], [10.77, 3.53, 1.8], [2.88, 9.51, 5.3], [10.39, 7.62, 7.77], [7.75, 7.01, 6.85], [5.05, 9.27, 3.81], [6.93, 3.19, 6.03], [5.84, 6.64, 3.31], [4.38, 8.18, 1.36], [0.95, 1.01, 9.37], [2.91, 2.64, 8.04], [6.69, 2.25, 2.71], [9.82, 0.84, 6.93], [9.83, 4.97, 8.56], [4.94, 3.93, 3.66], [0.68, 8.91, 3.83], [4.8, 1.38, 4.68], [2.21, 3.11, 10.81], [6.3, 10.66, 1.59], [1.18, 8.13, 1.31], [8.77, 1.54, 0.67], [5.45, 1.65, 7.73], [2.45, 4.26, 2.71], [1.79, 7.06, 5.82]]}}, "density": {"method": "The volume that VASP's r²SCAN gave after the learned potential's quench.", "known_error": "Against 31 measured amorphous metals it was 3% high on average, and its root-mean-square error in a change was 9%.", "g_per_cm3": 11.6}, "resistivity": {"method": "Calculated by the Kubo–Greenwood formula, in r²SCAN without spin, by our plane-wave PAW DFT code, at 500 eV on a shifted 3×3×3 mesh. The formula's delta function is broadened to a half-width of 0.1 eV at 1/e of its height. The conductivity is averaged over the axes. The structure is VASP's relaxed one, with no thermal motion, so the temperature enters only by the Fermi function. Spin–orbit coupling, localisation beyond the cell, and a real sample's impurities, voids and surfaces are left out.", "known_error": "It narrowly missed our bar on 93 measured amorphous metals with under 40% of Mn, Fe and Co. It was about 10% low on average, and the root-mean-square error of the logarithm was 26% (32% among films), against 53% for one constant. By a split made afterwards, the 71 that are based on transition metals give 21% against 28%, with 83% of clearly different pairs in the right order, where our bar is 85%. All ten that measure over 300 µΩ cm came out at 0.4 to 0.7 of that. Only one of the 93 held nitrogen, and none was a boride or phosphide of an early transition metal.", "cautions": ["Some of these results are doubtful; see the notes after them."], "at_300_k_microohm_cm": 228.0, "at_other_broadenings_microohm_cm": {"0.05 eV": 261.0, "0.2 eV": 218.0, "0.4 eV": 200.0}, "notes_on_the_results": {"cautions": ["In this cell, the program found no broadening at which the conductivity is level at 300 K.", "The ten checked alloys that were calculated at over 200 µΩ cm came out at 0.5 to 1.4 of their measured values, and mostly too low."]}}, "density_of_states": {"method": "Our sums over the same levels, in r²SCAN without spin, by our plane-wave PAW DFT code, each broadened by exp(−x²/s²) with s = 0.15 eV, and counting both spins.", "known_error": "It wasn't checked against measurements. A measured Sommerfeld coefficient is larger than the bare one, by the electrons' coupling to vibrations and spins.", "at_the_fermi_level_per_ev_and_atom": 0.45}, "run_times": ["r²SCAN ground state and Kubo–Greenwood sums in our DFT code (100 atoms): 235 s on 16 vCPUs (AMD EPYC)."]}